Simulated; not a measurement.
{"title": "Cl• breaking the Si–Si chain bond of (*Si)(*SiH)₂SiCl, on Si(110), with one H on each top Si atom", "sort": "a radical's attack on a chain bond", "process": "chemical etching, by neutral molecules or atoms in a vacuum, with no ions, light or solvent", "equation": "(*Si)(*SiH)₂SiCl + Cl(g) → (*Si)(*SiH)SiCl₂ + *SiH•", "notation": "A star marks an atom that is bound to the rest of the solid, a dot a dangling bond, and (g) one molecule or atom in the gas.", "surface": "Si(110), with one H on each top Si atom. On the reacting Si atom, Cl took the place of H.", "molecules": ["Cl, chlorine atom"], "series": [{"series": "A radical breaks one of a surface atom's bonds (the etchant: Cl; the surface: Si(110), with one H on each top Si atom; the site: 1; the atom's end groups: Cl; the atom's bonds to the solid: 3; the atom that the radical attacks: the reacting one; the kind of bond: one to the solid)", "what_changes": "the bond", "here": "to *SiH (a chain bond)"}, {"series": "A radical breaks one of a surface atom's bonds (the etchant: Cl; the atom's end groups: Cl; the atom's bonds to the solid: 3; the atom that the radical attacks: the reacting one; the kind of bond: one to the solid)", "what_changes": "the surface and its site, and where an atom has unlike bonds the one that breaks", "here": "Si(110), with one H on each top Si atom; site 1; (*Si)(*SiH)₂SiCl; bond to *SiH (a chain bond)"}, {"series": "A radical breaks one of a surface atom's bonds (the etchant: Cl; the surface: Si(110), with one H on each top Si atom; the site: 1; the atom's end groups at first: Cl; the atom that the radical attacks: the reacting one; the kind of bond: one to the solid; the earlier steps' gas: HCl)", "what_changes": "the number of earlier steps on that atom, and where an atom has unlike bonds the one that breaks", "here": "0, (*Si)(*SiH)₂SiCl, bond to *SiH (a chain bond)"}, {"series": "A radical breaks one of a surface atom's bonds (the etchant: X; the surface: Si(110), with one H on each top Si atom; the site: 1; the bond: to *SiH (a chain bond); the atom's end groups: X; the atom's bonds to the solid: 3; the atom that the radical attacks: the reacting one)", "what_changes": "the halogen X", "here": "Cl"}], "method": {"slab": "The slab was cut from the bulk crystal, with 5 atomic layers and an H-capped back. The lowest layer and its H are held. For this record DFT relaxed all but the 24 held atoms of the slab's 84 (Si₆₀H₂₃Cl), in a periodic cell of 11.53 by 10.87 Å at 90° (1.25 nm²) that is 22.5 Å high.", "dft": "Plane-wave PAW DFT in our DFT code, with a cutoff of 510 eV (around which the plane waves fade out), a 2×2 mesh of k-points shifted from Γ by 0.5 and 0.5 of a step, Gaussian smearing of 0.01 eV and a dipole correction. Each gas is one molecule in a box, at the same cutoff. Structures were converged on r²SCAN+rVV10's own forces, to 0.03 eV/Å unless a doubt says otherwise, by our optimiser, in which a learned potential only chooses the next point. Each energy is then a single point with a search for lower electronic states, magnetic ones included. The values in HSE06-D3(BJ), rev-vdW-DF2 and RPBE are such single points on r²SCAN+rVV10's structures, and not those methods' own minima or saddles. RPBE has no dispersion term, so can put a state that dispersion binds, as it does a large adsorbed molecule, far too high. VASP 6.6.1 repeated r²SCAN+rVV10's single points, with its own PAW datasets and a cutoff of 600 eV.", "search": "Paths were searched with the potential PET-MAD (PET-MAD-S 1.6, learned from r²SCAN without spin), with D3(BJ) added. From 2 choices of reacting atoms it relaxed 80 poses with the bonds half made, tried to climb from 2 of them to saddles, and drove the bonds from 26 other starts, and found 0 paths. A path, or another reaction altogether, may exist. Beside those counts, a second search from 22 new starts, with another learned potential, offered DFT no further path. Paths that begin after some other reaction were refused. That was so for 26 of the first search's tries, so another reaction may come first. Products with no other broken bond were also sought from every side of the bond. A further try sought open lines along which to lead the etchant to the bond, but none looked promising in PET-MAD, so DFT followed none.", "warnings": "The optimiser's points go through the program's interface for dynamics, which can warn of a trajectory's energy whenever the search jumps to an unrelated structure. A real change of electronic state at a given structure shows against its single point, and is then listed as a doubt."}, "known_errors": ["For five abstractions of H from silanes and germane by H or Br atoms in the gas, whose measured activation energies are 0.03 to 0.22 eV, r²SCAN+rVV10 and HSE06-D3(BJ) gave no barrier, and CCSD(T) on r²SCAN+rVV10's paths was 67% too low, so all missed our mark. The highest step of one atom's removal didn't predict the measured activation energies of eight whole etches of Si and SiO₂, and missed our mark. Three of those, all by halogens or their atoms, had a stage for which no path to a stable product was found, and the other five were off by 0.8 eV on average (about 80%).", "In a random 44 steps with a whole barrier, a harder search from another seed moved that by a mean 0.04 eV (3%), and lowered no highest saddle by over 0.05 eV, but in two it found only a barrier 0.3 or 0.5 eV (5 or 48%) higher. Of eight with a partial or stray path, it lowered one by 1.05 eV (75% of those barriers' mean). Of 11 with no barrier, it gave a saddle in one. ", "Energies are electronic ones, extrapolated to no smearing, with no zero-point, thermal or entropy terms and no spin–orbit coupling. They hold for this slab and coverage, and the slab's size wasn't varied for this case.", "So the lack of a path doesn't show that this step is hard."], "doubts": ["Semilocal DFT spreads an unpaired electron too widely, which usually lowers a radical's barriers, and can remove them.", "Spin–orbit coupling is left out. It lowers a free halogen atom more than a bound one, so energies from the gas are too low, slightly for Cl and most for I.", "Some of these results are doubtful; see the notes after them."], "reacting_bonds": {"mechanism_searched": "The radical binds to the reacting Si atom, and the bond parts. An attack on the bond's other atom is another step.", "where_the_product's_search_began": "directly", "bonds_to_form": ["Si49–Cl85"], "bonds_to_break": ["Si49–Si58"]}, "outcome": "No path for this step was found, so the barrier is unknown. The search ended thus: “The search with the potential found no path.” The product is the lowest that a separate search with the potential found, relaxed by DFT.", "values": [{"quantity": "barrier", "definition": "No path was found.", "eV": null}, {"quantity": "reaction energy, with further reactions", "definition": "The energy of the surface after the step less that of the reactants apart. It's negative where the step releases energy. It isn't that of the equation as written, since other bonds have changed too (in the surface after the step, Si49–Cl85 parted).", "eV": null, "withheld_because": ["The surface after the step isn't the equation's product, since Si49–Cl85 parted again as it relaxed."]}], "notes": ["HSE06-D3(BJ)'s values are less sure, since the program warned of the surface after the step (dispersion reference change)."], "states": {"about": "All of these are r²SCAN+rVV10's, unless a key names another method. An atom's number is its place in the cell, and a bonded neighbour is any atom within about 1.3 times the sum of the covalent radii, which at a saddle can be a mere contact. Stiff vibrations are the harmonic ones above 1300 cm⁻¹, of the atoms around the reacting bonds alone. Bader's charges are left out where their basins were doubtful, and on a slab with covalent bonds between like atoms, where their signs can mislead. Löwdin's are on another scale, and are too positive by the electrons that their orbitals miss, as their mean shows. Atoms' moments are Hirshfeld's. A slab's gap and edges are those of the whole thin slab at its k-points, surface states and underside included, so they aren't the material's own. Those points omit Γ, so they can overstate even the slab's gap, and serve only to compare states. The dipole is the whole cell's, and is positive where its positive end is on top.", "in_order": [{"state": "the surface before the step", "is": "a minimum", "lengths_Å": {"Si49–Si58": 2.34}, "stiff_vibrations_per_cm": [2153, 2155, 2157], "bonded_neighbours_Å": {"Si49": "Cl84 2.09, Si58 2.34, Si56 2.34, Si46 2.35", "Si58": "H81 1.49, Si49 2.34, Si51 2.35, Si40 2.35"}, "loewdin_charges_e": {"Si49": 0.37, "Si58": 0.13, "mean of all atoms": 0.04}, "gap_eV": {"r²SCAN+rVV10": 2.07, "HSE06-D3(BJ)": 2.51}, "band_edges_from_the_vacuum_eV": {"r²SCAN+rVV10": {"highest_filled": -5.46, "lowest_empty": -3.39}, "HSE06-D3(BJ)": {"highest_filled": -5.7, "lowest_empty": -3.19}}, "dipole_e_Å": -0.11}, {"state": "the arriving gas", "is": "an atom of Cl", "bonded_neighbours_Å": {"Cl85": "none"}, "loewdin_charges_e": {"Cl85": 0.01, "mean of all atoms": 0.01}, "moments_muB": {"molecule": 1.0, "Cl85": 1.0}}, {"state": "the surface after the step", "is": "a minimum", "lengths_Å": {"Si49–Cl85": 3.12, "Si49–Si58": 2.9}, "stiff_vibrations_per_cm": [2098, 2167, 2176], "bonded_neighbours_Å": {"Si49": "Cl84 2.08, Si46 2.34, Si56 2.34, Si58 2.90", "Si58": "H81 1.50, Cl85 2.11, Si51 2.36, Si40 2.38, Si49 2.90", "Cl85": "Si58 2.11"}, "loewdin_charges_e": {"Si49": 0.36, "Si58": 0.4, "Cl85": -0.23, "mean of all atoms": 0.04}, "moments_muB": {"cell": 1.0, "Si49": 0.37}, "gap_eV": {"r²SCAN+rVV10": 0.82, "HSE06-D3(BJ)": 1.14}, "band_edges_from_the_vacuum_eV": {"r²SCAN+rVV10": {"highest_filled": -5.33, "lowest_empty": -4.51}, "HSE06-D3(BJ)": {"highest_filled": -5.56, "lowest_empty": -4.42}}, "dipole_e_Å": -0.22, "other_bonds_since_the_reactants": "Si58–Cl85 formed"}]}, "structures": {"about": "Positions in Å of the reacting groups and the atoms that hold them, with the vacuum along +z. The minima and saddles are r²SCAN+rVV10's. The slab is periodic in its plane, so two bonded atoms may be printed a cell apart.", "the surface before the step": "Si40 7.69 6.81 12.95; Si46 5.77 2.71 12.98; Si49 5.77 4.14 14.85; Si51 9.61 4.09 14.88; Si56 3.83 5.45 14.87; Si58 7.70 5.45 14.87; H81 7.68 6.32 16.09; Cl84 5.77 3.01 16.61", "the surface after the step": "Si40 7.66 6.81 12.99; Si46 5.78 2.70 12.92; Si49 5.77 4.10 14.79; Si51 9.64 4.01 14.92; Si56 3.87 5.46 14.86; Si58 8.11 5.79 15.09; H81 9.16 6.80 15.46; Cl84 5.77 2.90 16.49; Cl85 6.98 6.11 16.84"}, "notes_on_the_results": {"doubts": ["By the surface after the step, Si49–Cl85 parted too. The equation doesn't show that, and the energies include it."]}, "run_times": ["r²SCAN+rVV10 relaxation in our DFT code, with the learned potential PET-MAD choosing the steps, 6 runs (84 to 85 atoms): 39 to 1,243 s each on 16 vCPUs (AMD EPYC, Intel Xeon).", "r²SCAN+rVV10 single point in our DFT code, with a search for lower electronic states, 8 runs (84 to 85 atoms): 88 to 508 s each on 16 vCPUs (AMD EPYC, Intel Xeon, Intel Xeon 6975P-C).", "search for the step's paths with the learned potential PET-MAD and D3(BJ), 2 runs (85 atoms): 365 to 1,339 s each on 16 vCPUs (AMD EPYC).", "starts for a second search with the learned potential PET-MAD and D3(BJ), 2 runs (85 atoms): 132 to 139 s each on 8 vCPUs (AMD EPYC, Intel Xeon).", "searches for saddles and their ends with a learned potential, and not DFT, 2 runs (85 atoms): 128 to 177 s each on one shared H100.", "search for the lowest product with the learned potential PET-MAD and D3(BJ) (85 atoms): 165 s on 16 vCPUs (AMD EPYC).", "r²SCAN+rVV10 relaxation of a molecule in our DFT code, with the learned potential PET-MAD choosing the steps (1 atoms): 75 s on 8 vCPUs (AMD EPYC).", "r²SCAN+rVV10 single point of a molecule in our DFT code, with a search for lower electronic states (1 atoms): 127 s on 8 vCPUs (AMD EPYC).", "rev-vdW-DF2 single point of a molecule in our DFT code, with a search for lower electronic states (1 atoms): 102 s on 8 vCPUs (AMD EPYC).", "RPBE single point of a molecule in our DFT code, with a search for lower electronic states (1 atoms): 35 s on 8 vCPUs (AMD EPYC).", "HSE06-D3(BJ) single point of a molecule in our DFT code, with a search for lower electronic states (1 atoms): 33 s on 8 vCPUs (AMD EPYC).", "rev-vdW-DF2 single point in our DFT code, with a search for lower electronic states, 4 runs (84 to 85 atoms): 55 to 105 s each on 16 vCPUs (AMD EPYC, Intel Xeon, Intel Xeon 6975P-C).", "RPBE single point in our DFT code, with a search for lower electronic states, 4 runs (84 to 85 atoms): 32 to 93 s each on 16 vCPUs (AMD EPYC, Intel Xeon).", "HSE06-D3(BJ) single point in our DFT code, with a search for lower electronic states, 4 runs (84 to 85 atoms): 13 to 16 s each on one H100.", "r²SCAN+rVV10 force constants by finite differences in our DFT code, 4 runs (84 to 85 atoms): 346 to 1,288 s each on 16 vCPUs (AMD EPYC, AMD EPYC 9755, Intel Xeon).", "r²SCAN+rVV10 force constants by finite differences in our DFT code (1 atoms): 80 s on 8 vCPUs (AMD EPYC).", "single points on a second search's paths with the learned potential PET-MAD and D3(BJ) (85 atoms): 39 s on 4 vCPUs (AMD EPYC).", "r²SCAN+rVV10 search for saddles and their ends in our DFT code, with the learned potential PET-MAD choosing the steps (85 atoms): 1,138 s on 16 vCPUs (Intel Xeon).", "single points of a molecule or a capped cluster in HSE06-D3(BJ), ωB97M-V, r²SCAN+rVV10, in a triple-zeta basis, in our DFT code, 3 runs (1 to 24 atoms): 4 to 57 s each on 8 vCPUs (AMD EPYC, AMD EPYC 9755, Intel Xeon).", "CCSD(T) of a molecule or a capped cluster in a triple-zeta basis, with MP2 in a quadruple-zeta one, in our DFT code (23 atoms): 487 s on 16 vCPUs (Intel Xeon).", "CCSD(T) of a molecule or a capped cluster in a triple-zeta basis, with MP2 in a quadruple-zeta one, in our DFT code (1 atoms): 3 s on 8 vCPUs (AMD EPYC).", "CCSD(T) of a molecule or a capped cluster in a triple-zeta basis, with MP2 in a quadruple-zeta one, in our DFT code (24 atoms): 400 s on 32 vCPUs (AMD EPYC 9755).", "search for open lines to the bond with the learned potential PET-MAD and D3(BJ) (85 atoms): 434 s on 16 vCPUs (AMD EPYC).", "search for an intact product with the learned potential PET-MAD and D3(BJ) (85 atoms): 387 s on 16 vCPUs (AMD EPYC)."]}